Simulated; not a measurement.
{"formula": "Ba4SiP4", "space_group": "P4_2/nmc", "property": "band gap", "method": {"name": "HSE06, without phonons or spin–orbit coupling, but for the values that name the coupling", "program": "dft", "known_error": "In our tests on 150 semiconductors to which it gave 1 to 4 eV, HSE06 missed the measured gap by 0.3 eV on average, and was up to about 1 eV too narrow in ionic ones."}, "notes": ["HSE06's band edges were sought on its k-mesh, at points where the ground state's bands lie at or near their edges, and where its own levels pointed to a narrower gap. So a place that symmetry doesn't fix is usually taken from those bands, and is only rough.", "Coordinates of k are in the reciprocal axes of the conventional cell."], "caution": "The crystal's structure or ground state is in some doubt; see the notes after the results.", "structure": {"origin_choice": 2, "cell": {"a": 9.114, "c": 6.65}, "sites": [["Ba", "8g", 0.25, 0.0203, 0.5718], ["Si", "2a", 0.75, 0.25, 0.75], ["P", "8g", 0.25, 0.538, 0.0604]], "relaxed_in": "r²SCAN+rVV10", "starting_structure": "a calculated one from the Alexandria database"}, "values": {"band_gap_eV": 1.0, "gap_type": "indirect", "valence_top_at": "Γ", "conduction_bottom_at": "near k = (0, 0, 0.25)", "least_direct_gap_eV": 1.14, "least_direct_gap_at": "near k = (0, 0, 0.17)", "band_gap_with_spin_orbit_eV": 0.96}, "ground_state": {"method": "r²SCAN+rVV10", "program": "dft", "energy_above_hull_meV_per_atom": 32, "band_gap_eV": 0.57, "magnetic_order": "none"}, "notes_on_the_results": {"notes": ["At their nearest, the two edges' k-points lie 0.24 Å⁻¹ apart.", "The gap with spin–orbit coupling is HSE06's, less the 0.04 eV that the coupling takes from the gap in r²SCAN on this structure.", "The remaining notes are on the crystal's structure and ground state.", "The crystal lies 32 meV per atom above another structure of this formula, one from the Materials Project in space group P-43n."]}, "run_times": {"this_property": ["HSE06 single point with band energies (18 atoms, 36 k-points, bands at 5 k-points): 19 s on 32 vCPUs (AMD EPYC).", "r²SCAN single point, 2 runs (18 atoms): 10 s (16 k-points) and 16 s (72 k-points) on 4 vCPUs (AMD EPYC).", "r²SCAN single point with band energies (18 atoms, 54 k-points, bands at 48 k-points): 14 s on 16 vCPUs (AMD EPYC).", "r²SCAN single point with band energies (18 atoms, 54 k-points, bands at 9 k-points): 19 s on 4 vCPUs (AMD EPYC).", "r²SCAN+SOC single point with band energies (18 atoms, 36 k-points, with a search for the band edges over many further k-points): 32 s on 16 vCPUs (AMD EPYC).", "Together these used 25 vCPU-minutes.", "Of these, the runs added for a study of the band edges with spin–orbit coupling (methods run: r²SCAN, r²SCAN+SOC) used 15 vCPU-minutes.", "A calculation may also rest on runs that weren't added for it."]}}